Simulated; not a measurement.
{"formula": "HfPdGa2", "space_group": "Cmcm", "property": "Bader charges", "method": {"name": "r²SCAN, with Bader's analysis of the density", "program": "our DFT code", "known_error": "In our tests on over 100 crystals, our DFT code's and VASP's mean charges of an element differed by 0.01 e in the median, and by about 0.3 e at most, in perchlorates, where our DFT code's match a calculation with all the electrons."}, "notes": ["A Bader charge is not an oxidation state: in a salt it's usually smaller, and in an alloy it also counts how the atoms share the space.", "Our own script averages the atoms' charges, and gives any maximum of the density on a bond between two like atoms of a non-metal or metalloid to those atoms.", "Electrons between the atoms, as in an electride, count as an atom's unless the density has a maximum there.", "The values leave out spin–orbit coupling."], "caution": "The crystal's structure or ground state is in some doubt; see the notes after the results.", "structure": {"cell": {"a": 4.204, "b": 9.9, "c": 6.321}, "sites": [["Hf", "4c", 0, 0.0772, 0.25], ["Pd", "4c", 0, 0.7927, 0.25], ["Ga", "8f", 0, 0.3766, 0.0483]], "relaxed_in": "r²SCAN", "starting_structure": "a calculated one from the Alexandria database"}, "values": {"mean_charges_e": {"Hf": 1.57, "Pd": -1.17, "Ga": -0.2}, "mean_basin_volumes_Å3": {"Hf": 15.0, "Pd": 19.5, "Ga": 15.7}}, "ground_state": {"method": "r²SCAN", "program": "our DFT code", "energy_above_hull_meV_per_atom": 16, "magnetic_order": "none"}, "notes_on_the_results": {"notes": ["The remaining notes are on the crystal's structure and ground state.", "The crystal lies 16 meV per atom above another structure of this formula, one from Alexandria in space group Pnma."]}, "run_times": {"this_property": ["Our DFT code, r²SCAN single point with Bader charges (8 atoms, 648 k-points): 73 s on 4 vCPUs (Intel Xeon)."]}}